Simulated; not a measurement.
{"material": "amorphous SiO₂/largely crystalline HfO₂ with an oxide layer of 50% Ho and 50% Tl", "family": "dipole layers between amorphous silica and largely crystalline hafnia", "design": {"dopant": "Ho", "codopant": "Tl", "share": 50}, "added_cations_1e14_per_cm2": {"Ho": 3.63, "Tl": 3.63}, "method": "Learned potentials made this structure. NEP89 quenched the two films, and PET-MAD relaxed them, and then, with every mass set to 25 u, melted the middle of the stack at 5000 K, held it at 3200 K for 4.5 ps, cooled it to 1400 K in 9 ps and then to 100 K, and relaxed it. r²SCAN in our DFT code at 500 eV (PAW, Γ point, dipole correction) then relaxed it for up to 12 steps, towards 0.12 eV/Å. Atoms tagged 0 stayed where the potentials put them, and those tagged 2 moved as one body. The undoped stacks' and crystalline oxides' values were calculated beforehand in our DFT code, with the same PAW files. A threshold shift is the vacuum step of a blank, which is the same stack with a layer of HfO₂, less this stack's. The learned potential is poor for open 4f shells, so it melted Y in place of Ho, and only the DFT relaxation tells the two apart. There Ho is trivalent, with its 4f electrons held in the core, so their levels are left out of the gap.", "check_against_measurements": "This method missed its check: for six elements, differences between mean shifts were 0.32 V off, where 0.25 was allowed and predicting no change gives 0.44. That supports a large change's direction, and not its size. The other quantities are unchecked. No measured shift was compared for Ho. No measured shift was compared for Tl.", "limits": "There is no silicon channel, gate metal or fixed charge, and the layer was put at the interface by hand. The potentials have no explicit long-range electrostatics. PET-MAD's energies favour large dipoles more than r²SCAN's do, so it probably exaggerates differences between layers. The slab's free faces can set its gap. The melt's height is fixed by an assumed volume for each oxide, which the added thickness mostly repeats.", "note": "This is one small glass. Its step scatters from glass to glass by 0.6 to 1.2 V, depending on the layer, so only the mean of many is a prediction. A state's shares are as our DFT code divides it among the atoms, and another division would give other shares.", "caution": "Some of these results are doubtful; see the notes after them.", "zero_of_the_shifts": "The blank only adds HfO₂ to HfO₂, which should shift nothing, yet its vacuum step lies 0.26 ± 0.05 V from that of the stack with no layer, for an unknown cause. So the zero of these shifts is unsure by about that much, and those from the blank were mostly more negative than the measured ones.", "threshold_shift_of_all_cells_V": {"mean": -0.807, "standard_error": 0.076, "cells": 126, "mean_from_the_stack_with_no_layer": -0.536}, "r2SCAN": {"vacuum_step_hafnia_less_silica_eV": -0.494, "slab_gap_eV": 4.063, "highest_filled_state_shares": {"O": 0.65, "Si": 0.01, "Hf": 0.03, "Ho": 0.0, "Tl": 0.31}, "lowest_empty_state_shares": {"O": 0.41, "Si": 0.04, "Hf": 0.01, "Ho": 0.36, "Tl": 0.18}, "threshold_shift_V": -1.347, "largest_force_left_eV_per_angstrom": 0.105, "dopants": {"Ho": {"effective_coordination_number": 5.72, "oxygen_bond_angstrom": 2.257, "share_of_its_oxygens_on_Si": 0.6, "share_of_its_oxygens_on_Hf": 0.5}, "Tl": {"effective_coordination_number": 4.76, "oxygen_bond_angstrom": 2.747, "share_of_its_oxygens_on_Si": 0.75, "share_of_its_oxygens_on_Hf": 0.5}}, "Si_O_Si_bridges": 39, "oxygens_on_one_Si": 18, "O_O_bonds": 0}, "structure_from_the_learned_potentials": {"cell_angstrom": [10.5, 10.5, 29.0], "elements": "O Si O Si O O Si Si O Si O Si O O O O Si O O O O Si Si O O O Si O O O O O Si O O O O Si O O O O Si O O Si Si Si O O O Si O O Si O O O O O O Si Si O O O O O Si Si Si Si O Hf O O Hf O O O Hf Hf O O O Hf O Hf O Hf O O Hf O O O O Hf O O O O O Hf Hf O O Hf Hf O O Hf Hf O Hf O O Hf O O O O O O O O Hf O Hf O Hf O O O O O O Hf O O O Hf Hf Hf Ho Tl Ho O O O Ho O Ho O Tl Tl O O Tl O", "tags": "0011100001111100010101111001100101010111011010111111001101100000000000111122222221121211112122221211111121212222222221211112222111221212111121111111111111111111", "positions_angstrom": [[10.264, 2.8, 5.357], [2.263, 7.018, 6.902], [2.322, 6.129, 15.174], [9.361, 9.578, 15.553], [4.522, 2.289, 13.103], [3.798, 2.827, 8.147], [10.419, 5.594, 7.397], [8.931, 3.667, 5.866], [3.517, 6.931, 5.899], [3.588, 5.158, 14.904], [4.905, 1.21, 10.048], [3.704, 2.225, 9.666], [8.846, 6.026, 10.266], [4.149, 9.088, 9.806], [2.628, 7.058, 8.482], [5.298, 7.05, 7.723], [6.586, 6.3, 8.315], [7.969, 4.282, 12.038], [7.691, 7.498, 8.38], [6.406, 7.034, 12.233], [1.378, 5.684, 6.719], [1.715, 0.973, 11.377], [9.296, 4.359, 15.339], [9.092, 3.076, 9.999], [0.536, 10.435, 10.991], [4.754, 1.205, 6.205], [3.985, 2.627, 6.542], [6.575, 9.77, 10.739], [8.829, 9.165, 14.039], [5.816, 10.239, 8.176], [1.142, 0.468, 5.988], [5.047, 5.755, 14.587], [9.658, 3.0, 8.428], [3.042, 4.44, 13.312], [2.437, 2.69, 5.994], [5.256, 10.267, 13.437], [10.167, 6.987, 8.174], [5.476, 6.151, 11.212], [2.339, 1.403, 9.938], [9.236, 5.883, 14.691], [7.506, 3.908, 5.08], [1.752, 8.267, 10.443], [5.396, 10.164, 9.746], [3.308, 9.922, 7.298], [0.065, 4.754, 11.74], [5.055, 7.336, 6.135], [0.627, 9.298, 9.847], [9.043, 7.286, 9.273], [3.641, 3.405, 10.802], [0.107, 4.289, 16.298], [9.631, 8.621, 9.976], [4.129, 3.66, 12.327], [1.452, 8.335, 6.394], [1.031, 9.946, 8.394], [3.197, 7.778, 9.847], [2.84, 0.388, 12.387], [5.306, 8.948, 5.912], [3.989, 6.742, 10.844], [6.186, 5.788, 9.801], [5.923, 6.235, 5.27], [10.247, 4.506, 8.58], [1.723, 9.815, 6.972], [6.281, 4.722, 5.841], [6.855, 5.044, 7.33], [4.933, 3.802, 5.913], [8.547, 2.899, 7.249], [9.44, 5.187, 6.176], [0.447, 2.175, 7.842], [0.943, 2.064, 6.273], [4.836, 10.209, 6.87], [3.978, 0.737, 13.533], [9.16, 4.553, 10.975], [9.231, 2.916, 18.243], [0.332, 9.397, 18.489], [0.521, 6.387, 23.857], [0.515, 8.829, 23.918], [9.27, 2.441, 23.496], [2.266, 6.436, 21.898], [4.016, 6.386, 23.855], [2.267, 1.189, 21.914], [2.266, 7.682, 23.487], [3.988, 3.925, 18.03], [0.702, 10.29, 20.263], [9.267, 9.161, 22.105], [9.507, 5.57, 18.085], [5.769, 2.441, 23.496], [3.976, 0.129, 20.28], [5.612, 1.415, 19.677], [1.133, 7.541, 18.632], [2.379, 6.416, 19.792], [5.764, 6.44, 21.897], [3.332, 0.592, 15.024], [0.52, 5.024, 22.38], [2.267, 3.907, 22.099], [7.518, 8.829, 23.92], [0.518, 3.586, 23.914], [7.507, 0.058, 20.258], [9.267, 7.685, 23.488], [9.328, 0.268, 18.362], [3.961, 5.159, 20.256], [6.624, 7.836, 18.717], [1.653, 2.624, 14.756], [3.78, 4.021, 16.036], [0.474, 3.835, 18.441], [4.017, 10.276, 22.396], [3.896, 7.657, 19.523], [9.27, 6.437, 21.901], [1.686, 1.232, 16.059], [7.519, 10.277, 22.398], [5.769, 3.912, 22.101], [7.519, 1.144, 23.873], [2.268, 2.439, 23.496], [0.517, 10.276, 22.397], [9.271, 3.907, 22.097], [7.521, 5.023, 22.378], [0.521, 1.142, 23.873], [4.016, 8.827, 23.916], [9.082, 1.609, 19.832], [4.019, 1.141, 23.872], [1.932, 2.515, 17.705], [5.652, 2.725, 17.906], [5.898, 0.124, 18.156], [2.177, 5.17, 18.161], [5.769, 9.165, 22.109], [7.521, 3.586, 23.911], [5.768, 1.193, 21.914], [5.767, 7.683, 23.487], [0.946, 2.192, 12.058], [7.575, 9.534, 18.429], [9.175, 8.363, 19.273], [4.017, 5.023, 22.379], [2.266, 9.162, 22.105], [7.526, 5.508, 20.14], [9.268, 1.188, 21.915], [7.322, 2.603, 19.919], [7.516, 6.389, 23.851], [1.969, 10.485, 17.916], [2.279, 1.194, 19.68], [0.481, 5.302, 20.234], [7.976, 9.7, 16.417], [4.017, 3.584, 23.912], [0.918, 3.652, 13.296], [5.569, 6.549, 19.74], [9.276, 6.489, 19.785], [7.002, 5.332, 13.828], [4.194, 8.845, 17.302], [6.904, 9.172, 12.738], [10.429, 0.352, 15.575], [9.603, 3.341, 14.091], [5.45, 5.335, 18.152], [0.691, 6.461, 16.606], [0.566, 2.448, 19.96], [7.386, 4.105, 18.159], [5.337, 4.743, 12.102], [6.333, 1.378, 15.891], [8.291, 1.83, 12.385], [7.754, 4.127, 15.82], [3.814, 2.544, 19.582], [0.178, 7.445, 13.09], [10.311, 8.493, 16.415]]}, "structure_after_r2SCAN": {"cell_angstrom": [10.5, 10.5, 29.0], "elements": "O Si O Si O O Si Si O Si O Si O O O O Si O O O O Si Si O O O Si O O O O O Si O O O O Si O O O O Si O O Si Si Si O O O Si O O Si O O O O O O Si Si O O O O O Si Si Si Si O Hf O O Hf O O O Hf Hf O O O Hf O Hf O Hf O O Hf O O O O Hf O O O O O Hf Hf O O Hf Hf O O Hf Hf O Hf O O Hf O O O O O O O O Hf O Hf O Hf O O O O O O Hf O O O Hf Hf Hf Ho Tl Ho O O O Ho O Ho O Tl Tl O O Tl O", "tags": "0011100001111100010101111001100101010111011010111111001101100000000000111122222221121211112122221211111121212222222221211112222111221212111121111111111111111111", "positions_angstrom": [[10.264, 2.8, 5.357], [2.263, 7.018, 6.902], [1.912, 5.96, 14.784], [9.125, 9.431, 15.085], [4.373, 2.238, 13.015], [3.798, 2.827, 8.147], [10.419, 5.594, 7.397], [8.931, 3.667, 5.866], [3.517, 6.931, 5.899], [3.314, 5.134, 14.641], [4.912, 1.181, 10.054], [3.696, 2.16, 9.618], [8.746, 6.024, 10.201], [4.14, 9.07, 9.796], [2.628, 7.058, 8.482], [5.298, 7.05, 7.723], [6.586, 6.3, 8.315], [7.78, 4.335, 11.952], [7.691, 7.498, 8.38], [6.266, 6.993, 12.175], [1.378, 5.684, 6.719], [1.61, 1.055, 11.231], [9.015, 4.117, 15.007], [9.01, 3.097, 9.964], [0.406, 10.529, 10.899], [4.754, 1.205, 6.205], [3.985, 2.627, 6.542], [6.587, 9.696, 10.667], [8.76, 9.035, 13.543], [5.816, 10.239, 8.176], [1.142, 0.468, 5.988], [4.752, 5.821, 14.432], [9.658, 3.0, 8.428], [2.882, 4.407, 13.084], [2.437, 2.69, 5.994], [5.068, 10.205, 13.226], [10.167, 6.987, 8.174], [5.362, 6.101, 11.154], [2.354, 1.298, 9.804], [9.027, 5.702, 14.515], [7.506, 3.908, 5.08], [1.721, 8.326, 10.436], [5.386, 10.138, 9.736], [3.308, 9.922, 7.298], [-0.09, 4.839, 11.698], [5.055, 7.336, 6.135], [0.578, 9.335, 9.834], [9.033, 7.288, 9.259], [3.58, 3.369, 10.688], [-0.128, 4.005, 15.9], [9.613, 8.615, 9.966], [4.008, 3.597, 12.216], [1.452, 8.335, 6.394], [1.031, 9.946, 8.394], [3.153, 7.795, 9.844], [2.638, 0.386, 12.284], [5.306, 8.948, 5.912], [3.882, 6.708, 10.824], [6.109, 5.763, 9.766], [5.923, 6.235, 5.27], [10.247, 4.506, 8.58], [1.723, 9.815, 6.972], [6.281, 4.722, 5.841], [6.855, 5.044, 7.33], [4.933, 3.802, 5.913], [8.547, 2.899, 7.249], [9.44, 5.187, 6.176], [0.447, 2.175, 7.842], [0.943, 2.064, 6.273], [4.836, 10.209, 6.87], [3.806, 0.68, 13.388], [9.014, 4.567, 10.944], [8.854, 2.709, 17.757], [-0.092, 9.197, 17.983], [0.089, 6.163, 23.314], [0.084, 8.605, 23.376], [8.838, 2.217, 22.953], [1.834, 6.212, 21.355], [3.584, 6.162, 23.312], [1.836, 0.964, 21.371], [1.834, 7.458, 22.944], [3.609, 3.764, 17.693], [0.232, 10.098, 19.743], [8.835, 8.937, 21.562], [9.073, 5.337, 17.573], [5.337, 2.217, 22.953], [3.574, -0.118, 19.739], [5.222, 1.185, 19.164], [0.567, 7.299, 18.242], [1.958, 6.245, 19.277], [5.332, 6.216, 21.355], [3.198, 0.449, 14.885], [0.088, 4.799, 21.837], [1.835, 3.682, 21.556], [7.086, 8.605, 23.378], [0.086, 3.361, 23.372], [7.074, -0.175, 19.69], [8.835, 7.46, 22.946], [8.912, 0.061, 17.791], [3.542, 4.948, 19.687], [6.157, 7.668, 18.11], [1.523, 2.355, 14.345], [3.442, 3.939, 15.7], [0.094, 3.629, 18.025], [3.586, 10.051, 21.854], [3.459, 7.456, 18.963], [8.838, 6.212, 21.359], [1.425, 1.04, 15.713], [7.087, 10.053, 21.856], [5.337, 3.687, 21.558], [7.087, 0.919, 23.33], [1.836, 2.214, 22.954], [0.086, 10.051, 21.854], [8.839, 3.683, 21.554], [7.089, 4.799, 21.835], [0.089, 0.918, 23.33], [3.584, 8.603, 23.374], [8.698, 1.367, 19.304], [3.587, 0.917, 23.329], [1.62, 2.311, 17.333], [5.253, 2.557, 17.494], [5.505, -0.048, 17.568], [1.752, 5.003, 17.673], [5.337, 8.941, 21.566], [7.089, 3.362, 23.368], [5.336, 0.968, 21.371], [5.335, 7.459, 22.944], [0.963, 2.418, 11.721], [7.15, 9.334, 17.838], [8.7, 8.17, 18.707], [3.585, 4.798, 21.837], [1.835, 8.937, 21.563], [7.128, 5.344, 19.599], [8.837, 0.964, 21.373], [6.948, 2.384, 19.439], [7.084, 6.164, 23.308], [1.593, 10.237, 17.46], [1.901, 0.976, 19.2], [0.058, 5.055, 19.716], [7.641, 9.46, 15.802], [3.585, 3.36, 23.37], [0.765, 3.674, 13.18], [5.163, 6.396, 19.198], [8.902, 6.314, 19.25], [6.761, 5.345, 13.725], [3.834, 8.658, 16.672], [6.755, 9.091, 12.652], [10.157, 0.214, 15.178], [9.392, 3.132, 13.767], [5.109, 5.15, 17.67], [0.234, 6.243, 16.173], [0.157, 2.219, 19.491], [7.004, 3.902, 17.77], [5.219, 4.689, 12.035], [6.16, 1.329, 15.481], [7.95, 1.804, 12.205], [7.452, 3.934, 15.441], [3.435, 2.326, 19.193], [0.253, 7.406, 12.782], [10.014, 8.327, 15.956]]}, "notes_on_the_results": {"known_limit": "Where our DFT code holds a lanthanide's 4f shell in the core, it uses pslibrary's PAW files with an added f projector. That projector was set by agreement with VASP, so a repeat in VASP isn't wholly independent. "}, "run_times": ["melt and quench of 2 cells with the learned potential PET-MAD, 64 runs (160 atoms): 2,707 to 10,926 s each on 4 vCPUs (AMD EPYC, Intel Xeon).", "r²SCAN relaxation in our DFT code, 126 runs (160 atoms): 123 to 1,698 s each on 16 vCPUs (AMD EPYC, Intel Xeon).", "HSE06 single point in our DFT code, 4 runs (160 atoms): 469 to 783 s each on 16 vCPUs (AMD EPYC, Intel Xeon)."]}